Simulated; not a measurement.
{"formula": "CaMgPtGa2", "space_group": "Imm2", "property": "electric field gradients and quadrupole couplings", "method": {"name": "r²SCAN", "program": "dft", "known_error": "These runs use's own PAW data, which differ from the ground state's."}, "notes": ["The gradients are for atoms at rest. Vzz is the tensor's principal value of largest size. A coupling is the size of eQVzz/h, for the isotope's tabulated quadrupole moment Q (Stone, IAEA, INDC(NDS)-0833, 2021). A site's number counts its element's sites in the structure's order.", "Spin–orbit coupling is left out, which can move the gradients at and beside Pt. In our tests it moved some heavy elements' by next to nothing, and Bi's in Bi₂Se₃ by over half.", "We haven't compared a gradient at Pt with measurement, so the known error doesn't cover it."], "caution": "Some of these results are doubtful; see the notes after them.", "values": {"sites": {"Ca": {"Vzz_1e21_V_per_m2": 2.71, "asymmetry": 0.16, "isotope": "43Ca", "quadrupole_coupling_size_MHz": 2.67, "highest_NQR_line_MHz": 0.571}, "Mg": {"Vzz_1e21_V_per_m2": 1.04, "asymmetry": 0.65, "isotope": "25Mg", "quadrupole_coupling_size_MHz": 5.01, "highest_NQR_line_MHz": 1.4}, "Pt": {"Vzz_1e21_V_per_m2": 15.0, "asymmetry": 0.84, "Vzz_axis": "along a"}, "Ga1": {"Vzz_1e21_V_per_m2": -5.11, "asymmetry": 0.02, "isotope": "69Ga", "quadrupole_coupling_size_MHz": 21.1, "highest_NQR_line_MHz": 10.6}, "Ga2": {"Vzz_1e21_V_per_m2": -2.21, "asymmetry": 0.6, "isotope": "69Ga", "quadrupole_coupling_size_MHz": 9.13, "highest_NQR_line_MHz": 4.84}}}, "structure": {"cell": {"a": 4.222, "b": 4.185, "c": 11.391}, "sites": [["Ca", "2a", 0, 0, 0], ["Mg", "2b", 0, 0.5, 0.2421], ["Pt", "2a", 0, 0, 0.6089], ["Ga", "2a", 0, 0, 0.3931], ["Ga", "2b", 0, 0.5, 0.7438]], "relaxed_in": "r²SCAN", "starting_structure": "a calculated one from the Alexandria database"}, "ground_state": {"method": "r²SCAN", "program": "dft", "energy_above_hull_meV_per_atom": 73, "magnetic_order": "none"}, "notes_on_the_results": {"notes": ["By Löwdin's projections in the DFT code, Pt's d orbitals hold 9.19 electrons, and dxy + dx²−y² − (dxz + dyz)/2 − dz² is −0.13, with z along the axis of Vzz. These counts move charge from anions to cations, so they compare only between sites with like neighbours, and to about 0.03 electron. A positive imbalance makes Vzz more positive, but uneven p orbitals, which aren't counted, often outweigh it.", "The gradient at Pt is what is left of large parts that cancel.", "At Ca, Mg, Ga1 and Ga2, a coarser mesh of k-points may change the gradient by up to a quarter, or by 0.04 × 10²¹ V/m² where it is small.", "Where the asymmetry is near 1, Vzz's sign and axis say little."]}, "run_times": {"this_property": ["r²SCAN single point with electric field gradients (5 atoms, 4,000 k-points): 1.8 min on 4 vCPUs (Intel Xeon).", "r²SCAN single point with electric field gradients on a coarser k-mesh as a check (5 atoms, 1,920 k-points): 1.7 min on 4 vCPUs (Intel Xeon).", "r²SCAN single point (5 atoms, 864 k-points): 32 s on 4 vCPUs (AMD EPYC).", "Together these used 16 vCPU-minutes."]}}